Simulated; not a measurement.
{"material": "Hf₅Si₃ on Ga₂AsP(110)", "family": "metallic compounds on III–V and II–VI semiconductors", "design": {"semiconductor": "Ga2AsP", "face": "(110)", "contact": "Hf5Si3"}, "name": "Hf₅Si₃ on Ga₂AsP(110)", "semiconductor": "Ga2AsP", "semiconductor_face": "(110)", "contact": "Hf5Si3", "contact_structure": "Mn₅Si₃ type", "contact_space_group": "P6_3/mcm", "spin": "none, so any magnetic order is left out", "terminating_element": null, "segregated_element": null, "method": "Periodic cells of alternating semiconductor and contact, each with two interfaces and its own orientation of the contact, which takes the strain. The learned potential PET-MAD chose each cell's endings and arrangement. Our DFT code then relaxed all but the semiconductor's middle in r²SCAN (PAW, 480 eV). A barrier joins r²SCAN's Fermi level to the bulk's HSE06 band edges through the electrostatic potential in that middle, with spin–orbit coupling in the valence edge. It and the interface energy are means of the cell's two interfaces. The interface energy is against the bulk semiconductor and the strained contact, whose strain energy is the learned potential's, at the chemical potentials given, which are in the middle of any range that is left free, and against the pure element for any added atoms. That with no reservoir has each cell at the potentials that favour it least, of those that the two crystals allow with the difference between the two mixed elements held as given. A relaxation has settled once its forces are under 0.12 eV/Å and the next step promises under 0.03 eV, or once they are under 0.35 eV/Å and two steps have gained under 0.03 eV.", "check_against_measurements": {"summary": "This method failed its comparison with measurements on such contacts. Against 47 published barriers of cleanly laid contacts on III–V crystals, nearly all pure metals and two on an antimony-covered face, it was 0.30 eV off (root mean square), and 0.19 eV too low on average. The difference between two contacts on one crystal was 0.22 eV off, which is worse than the 0.17 eV of predicting none, though the difference between two semiconductors under one metal did beat that. These compounds, the ordered alloys and interface energies are unchecked. So these values are this method's, and aren't known to be a real contact's.", "properties": {}}, "notes": ["with one cell, the barrier is that of the arrangement found, and another search could give a different one", "arsenic's chemical potential is against its layers as r²SCAN relaxed them, which lie much further apart than in grey arsenic", "every interface is clean and at 0 K; the search lets the outer 3 to 4 Å of each crystal mix, which for a reactive metal can take up most or all of the contact, as that may be only 11 Å thick", "the search is short and can miss the lowest arrangement, and the barriers have no image lowering or band bending", "the k-mesh is shifted to leave out the zone's centre, so states at a band's very edge aren't sampled; a negative barrier means that the Fermi level lies in the band, and its size is rough", "VASP supplied the band edges' small steps from the k-mesh to the true extrema, and the spin–orbit shift", "the two mixed elements' chemical potentials differ as the energies of formation of GaAs and GaP do, or as nearly as the contact allows", "Ga₂AsP is an ordered crystal, which stands for the alloy with equal parts"], "caution": "Some of these results are doubtful; see the notes after them.", "electron_barrier_eV": 0.73, "hole_barrier_eV": 1.08, "hse06_band_gap_eV": 1.81, "interface_energy_J_per_m2": 0.79, "interface_energy_with_no_reservoir_J_per_m2": 1.42, "values_are": "means over the cells", "cells_without_a_result": 0, "barrier_standard_error_eV": 0.14, "barrier_standard_error_is": "from the 0.14 eV by which such a contact's cells usually scatter", "chemical_potentials_against_the_elements_eV": {"Ga": -0.44, "As": -0.44, "P": -0.59, "Hf": -0.63, "Si": -1.05}, "cells": [{"contact_face": "(10-10)", "contact_strains_percent": [1.4, 0.0], "area_angstrom2": 43.7, "formula": "As14Ga27Hf24P15Si12", "electron_barrier_eV": 0.73, "hole_barrier_eV": 1.08, "interface_energy_J_per_m2": 0.79, "k_mesh": [6, 4, 1], "largest_force_eV_per_angstrom": 0.06, "relaxation_settled": true, "thickest_mixed_layer_angstrom": 0.0, "contact_atoms": 36, "contact_atoms_over_3.6_angstrom_from_the_semiconductors": 24, "structure_from_the_learned_potential": {"lattice_angstrom": [[0.0, 5.561, 0.0], [-7.861, 0.0, 0.0], [-3.665, -0.5, 42.564]], "species": ["Hf", "Hf", "Si", "Si", "Si", "Si", "Hf", "Hf", "Hf", "Hf", "P", "As", "Ga", "As", "Ga", "P", "Ga", "Ga", "P", "Ga", "Ga", "As", "As", "Ga", "P", "Ga", "P", "As", "Ga", "As", "Ga", "Ga", "P", "Ga", "P", "As", "Ga", "As", "Ga", "Ga", "P", "Ga", "P", "As", "Ga", "As", "Ga", "Ga", "P", "Ga", "P", "As", "As", "Ga", "Ga", "P", "Ga", "Ga", "P", "Ga", "Ga", "As", "As", "P", "Ga", "P", "Hf", "Hf", "Hf", "Hf", "Si", "Si", "Hf", "Hf", "Hf", "Hf", "Hf", "Hf", "Si", "Si", "Si", "Si", "Hf", "Hf", "Hf", "Hf", "Si", "Hf", "Si", "Hf", "Hf", "Hf"], "cartesian_positions_angstrom": [[-0.563, 0.62, -16.886], [-0.513, 3.414, -16.878], [-2.964, 4.786, -16.434], [-6.028, 1.963, -16.426], [-2.158, 2.161, -15.248], [-6.871, 4.836, -14.974], [-4.537, 3.381, -14.538], [-4.477, 0.6, -14.471], [-7.502, 2.026, -14.102], [-1.568, 4.71, -14.071], [-2.236, 1.406, -13.137], [-3.964, 4.405, -12.014], [-5.741, 2.55, -11.984], [-7.838, 4.13, -11.917], [-2.018, 2.945, -11.378], [-5.889, 1.439, -9.881], [-7.814, 5.59, -9.88], [-3.969, 5.643, -9.849], [-1.966, 1.346, -9.697], [-5.894, 2.735, -7.862], [-1.95, 2.728, -7.776], [-3.925, 4.156, -7.906], [-7.85, 4.177, -7.883], [-3.937, 0.033, -5.906], [-5.891, 1.388, -5.91], [0.012, 0.045, -5.892], [-1.964, 1.369, -5.863], [-3.93, 4.171, -3.931], [-5.896, 2.732, -3.931], [0.0, 4.171, -3.931], [-1.965, 2.732, -3.931], [-3.93, 0.049, -1.965], [-5.896, 1.39, -1.965], [0.0, 0.049, -1.965], [-1.965, 1.39, -1.965], [-3.93, 4.171, 0.0], [-5.896, 2.732, 0.0], [0.0, 4.171, 0.0], [-1.965, 2.732, 0.0], [-3.93, 0.049, 1.965], [-5.896, 1.39, 1.965], [0.0, 0.049, 1.965], [-1.965, 1.39, 1.965], [-3.93, 4.171, 3.931], [-5.896, 2.732, 3.931], [0.0, 4.171, 3.931], [-1.965, 2.732, 3.931], [-3.948, 0.028, 5.91], [-5.896, 1.389, 5.912], [0.008, 0.044, 5.895], [-1.974, 1.364, 5.855], [-7.862, 4.153, 7.87], [-3.941, 4.164, 7.917], [-1.974, 2.727, 7.764], [-5.899, 2.724, 7.877], [-1.965, 1.364, 9.679], [-7.864, 5.599, 9.83], [-3.948, 5.63, 9.894], [-5.913, 1.38, 9.878], [-1.996, 2.85, 11.466], [-5.937, 2.708, 11.834], [-3.996, 4.205, 11.909], [-7.851, 4.249, 11.893], [-2.101, 1.298, 13.164], [-2.759, 4.514, 14.069], [-5.818, 1.508, 14.042], [-0.346, 2.887, 14.327], [-0.226, 5.655, 14.356], [-5.322, 4.316, 14.856], [-3.422, 1.57, 15.244], [-7.313, 4.279, 16.62], [-1.157, 1.53, 16.654], [-2.264, 4.305, 16.663], [-6.279, 1.539, 16.689], [-3.207, 1.518, 18.424], [-5.198, 4.297, 18.311], [-0.283, 5.69, 18.921], [-0.278, 2.91, 18.931], [-5.75, 1.514, 19.316], [-2.677, 4.299, 19.314], [-1.806, 1.521, 20.813], [-6.59, 4.306, 20.774], [-4.21, 2.909, 21.178], [-4.206, 5.69, 21.183], [-7.142, 1.518, 21.721], [-1.262, 4.3, 21.732], [-5.076, 1.525, 23.434], [-2.267, 1.513, 23.465], [-3.346, 4.302, 23.436], [-6.159, 4.294, 23.451], [-7.229, 1.49, 25.078], [-1.281, 4.283, 25.171]]}, "structure_relaxed_in_r2scan": {"lattice_angstrom": [[0.0, 5.561, 0.0], [-7.861, 0.0, 0.0], [-3.686, -0.485, 42.618]], "species": ["Hf", "Hf", "Si", "Si", "Si", "Si", "Hf", "Hf", "Hf", "Hf", "P", "As", "Ga", "As", "Ga", "P", "Ga", "Ga", "P", "Ga", "Ga", "As", "As", "Ga", "P", "Ga", "P", "As", "Ga", "As", "Ga", "Ga", "P", "Ga", "P", "As", "Ga", "As", "Ga", "Ga", "P", "Ga", "P", "As", "Ga", "As", "Ga", "Ga", "P", "Ga", "P", "As", "As", "Ga", "Ga", "P", "Ga", "Ga", "P", "Ga", "Ga", "As", "As", "P", "Ga", "P", "Hf", "Hf", "Hf", "Hf", "Si", "Si", "Hf", "Hf", "Hf", "Hf", "Hf", "Hf", "Si", "Si", "Si", "Si", "Hf", "Hf", "Hf", "Hf", "Si", "Hf", "Si", "Hf", "Hf", "Hf"], "cartesian_positions_angstrom": [[-0.522, 0.611, -16.876], [-0.452, 3.401, -16.891], [-2.934, 4.784, -16.434], [-5.982, 1.959, -16.446], [-2.137, 2.173, -15.302], [-6.805, 4.805, -15.02], [-4.498, 3.37, -14.523], [-4.482, 0.59, -14.45], [-7.525, 1.979, -14.126], [-1.526, 4.748, -14.108], [-2.251, 1.461, -13.191], [-4.006, 4.407, -11.97], [-5.754, 2.52, -11.992], [-7.831, 4.14, -11.923], [-2.039, 2.978, -11.409], [-5.905, 1.449, -9.861], [-7.838, 5.609, -9.907], [-3.991, 5.656, -9.84], [-1.989, 1.371, -9.711], [-5.91, 2.745, -7.867], [-1.958, 2.737, -7.789], [-3.936, 4.166, -7.894], [-7.864, 4.195, -7.891], [-3.942, 0.043, -5.912], [-5.899, 1.397, -5.902], [0.006, 0.049, -5.902], [-1.968, 1.379, -5.862], [-3.93, 4.171, -3.931], [-5.896, 2.732, -3.931], [0.0, 4.171, -3.931], [-1.965, 2.732, -3.931], [-3.93, 0.049, -1.965], [-5.896, 1.39, -1.965], [0.0, 0.049, -1.965], [-1.965, 1.39, -1.965], [-3.93, 4.171, 0.0], [-5.896, 2.732, 0.0], [0.0, 4.171, 0.0], [-1.965, 2.732, 0.0], [-3.93, 0.049, 1.965], [-5.896, 1.39, 1.965], [0.0, 0.049, 1.965], [-1.965, 1.39, 1.965], [-3.93, 4.171, 3.931], [-5.896, 2.732, 3.931], [0.0, 4.171, 3.931], [-1.965, 2.732, 3.931], [-3.95, 0.028, 5.916], [-5.9, 1.388, 5.908], [0.004, 0.041, 5.905], [-1.976, 1.363, 5.849], [-7.871, 4.146, 7.872], [-3.946, 4.161, 7.908], [-1.984, 2.717, 7.765], [-5.905, 2.722, 7.881], [-1.979, 1.347, 9.67], [-7.871, 5.593, 9.836], [-3.967, 5.616, 9.897], [-5.924, 1.372, 9.86], [-2.02, 2.862, 11.443], [-5.946, 2.675, 11.859], [-4.026, 4.21, 11.922], [-7.852, 4.229, 11.913], [-2.051, 1.317, 13.166], [-2.75, 4.546, 14.08], [-5.777, 1.547, 14.113], [-0.334, 2.907, 14.408], [-0.201, 5.678, 14.382], [-5.337, 4.342, 14.847], [-3.388, 1.62, 15.25], [-7.339, 4.302, 16.662], [-1.156, 1.549, 16.683], [-2.289, 4.336, 16.706], [-6.274, 1.556, 16.734], [-3.229, 1.537, 18.43], [-5.224, 4.31, 18.346], [-0.294, 5.706, 18.941], [-0.274, 2.925, 18.959], [-5.765, 1.52, 19.359], [-2.679, 4.318, 19.362], [-1.823, 1.533, 20.823], [-6.589, 4.33, 20.809], [-4.214, 2.919, 21.197], [-4.203, 5.702, 21.208], [-7.151, 1.536, 21.765], [-1.278, 4.319, 21.763], [-5.051, 1.532, 23.466], [-2.268, 1.522, 23.484], [-3.367, 4.313, 23.465], [-6.155, 4.306, 23.497], [-7.21, 1.491, 25.094], [-1.242, 4.271, 25.146]]}}], "notes_on_the_results": {"notes": ["in cell 1 the two interfaces together are rich in the semiconductor's anions, as the search could choose among a face's endings and add atoms; a real contact with fewer to draw on could have another barrier", "the search could add or remove atoms at the chemical potentials given, as if from a reservoir, and the interface energy includes what that gained; had the two crystals been their only source, with pure elements left over or the alloy's proportions shifted, the same cells would give 1.42 J/m², or less if those elements reacted in turn"]}, "run_times": ["structure search with the learned potential PET-MAD (92 atoms): 461 s on 16 vCPUs (AMD EPYC).", "r²SCAN relaxation in our DFT code (92 atoms): 133 s on 16 vCPUs (Intel Xeon).", "r²SCAN single point in our DFT code (92 atoms): 687 s on 16 vCPUs (AMD EPYC)."]}